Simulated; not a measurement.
{"formula": "RbKMn2Br6", "space_group": "C2/c", "property": "effective masses", "method": {"name": "r²SCAN+U+rVV10 without spin–orbit coupling or phonons, as the bare bands' conductivity masses, averaged over each edge's carriers at 300 K", "program": "The DFT code and BoltzTraP2 26.3.1"}, "notes": ["A carrier's mass is the harmonic mean over directions.", "The distance to the next band is the least at one k-point, among the states within 0.1 eV of the edge.", "The moments are held in their order, which a real crystal may have lost at 300 K. Another order, even of nearly the same energy, can halve or double a heavy mass.", "These masses can depend strongly on the U, and with the same U two codes differed by a quarter in one of our tests. Real carriers in such a crystal may hop as small polarons, which are left out.", "The remaining notes are on the crystal's structure and ground state.", "In our tests on five chlorides and bromides, the gap in r²SCAN with a U was up to 1.5 eV too narrow.", "r²SCAN+U+rVV10 can choose the wrong magnetic order, or give one to a crystal that really has none."], "caution": "Some of these results are doubtful; see the notes after them.", "structure": {"cell": {"a": 14.901, "b": 12.437, "c": 7.825, "beta": 105.47}, "sites": [["Rb", "4e", 0, 0.1782, 0.25], ["K", "4e", 0, 0.6026, 0.25], ["Mn", "8f", 0.2146, 0.0924, 0.741], ["Br", "8f", 0.1142, 0.4038, 0.1532], ["Br", "8f", 0.1359, 0.0418, -0.0093], ["Br", "8f", 0.1556, 0.2713, 0.6308]], "relaxed_in": "r²SCAN+U+rVV10 (U = 1.7 eV on Mn)", "starting_structure": "a calculated one from the Alexandria database"}, "values": {"electron_mass_mₑ": 0.52, "electron_masses_by_direction_mₑ": {"at 15° from c": 0.48, "at 15° from the normal to the bc plane": 0.53, "along b": 0.58}, "electron_density_of_states_mass_mₑ": 0.5, "effective_density_of_conduction_states_at_300_K_per_cm3": 8.8e+18, "conduction_bottom_at": "Γ", "distance_to_the_next_conduction_band_of_its_spin_eV": 0.29, "hole_mass_mₑ": 14, "hole_masses_by_direction_mₑ": {"along b": 6.9, "at 33° from c": 26, "at 33° from the normal to the bc plane": 28}, "hole_density_of_states_mass_mₑ": 9.3, "effective_density_of_valence_states_at_300_K_per_cm3": 7.1e+20, "valence_top_at": "Γ", "distance_to_the_next_valence_band_of_its_spin_eV": 0.0}, "ground_state": {"method": "r²SCAN+U+rVV10", "program": "dft", "energy_above_hull_meV_per_atom": 75, "magnetic_order": "antiferromagnetic"}, "notes_on_the_results": {"on_the_method": {"known_error": "We have no test on magnets or on bands as narrow as its holes', whose masses depend strongly on the functional and the U, and whose real carriers often hop as small polarons."}}, "run_times": {"this_property": ["r²SCAN+U+rVV10 single point with band energies, 5 runs (20 atoms, 60 k-points, spin-polarised): from 2.6 min (bands at 30 k-points) to 11 min (bands at 320 k-points) on 16 vCPUs, summing to 34 min.", "BoltzTraP2, band interpolation and Boltzmann transport (20 atoms, 22 bands, 248 irreducible k-points): 7 s on 4 vCPUs (Intel Xeon).", "Together these used 9.0 vCPU-hours."]}}